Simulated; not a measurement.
{"formula": "MgAs2", "space_group": "I4_122", "property": "Seebeck coefficient against doping and temperature", "of": {"carriers": "holes"}, "method": {"name": "Boltzmann equation at a constant relaxation time, on r²SCAN's bands with spin–orbit coupling", "program": "The DFT code and BoltzTraP2 26.3.1", "known_error": "In our only tests with gaps over 1 eV in r²SCAN, on three oxides and TiCoSb, whose gaps reach 2.2 eV, it fell short of all 14 measured coefficients, typically by a third."}, "notes": ["BoltzTraP2 interpolated the bands from 101 k-points that symmetry leaves distinct, and misses further points near the edges by about 1 meV.", "Each mass is that of one parabolic band with as many holes and the same conductivity or Seebeck coefficient.", "The values without an axis are for grains of all orientations side by side.", "While one sign of carrier conducts, the coefficient depends on how the relaxation time changes with energy, and not on its length. The second set of values has scattering in proportion to the density of states, which in doped crystals missed measurements by more, nearly always falling short, and sometimes had the wrong sign.", "Doping only moves the Fermi level in the static crystal's bands, which is crude at 10²¹ per cm³. Phonon drag and polarons are left out, and whether the crystal can be so doped or so heated isn't calculated.", "The remaining notes are on the crystal's structure and ground state.", "The gap in r²SCAN is typically 20 to 30% too narrow, by our tests."], "caution": "Some of these results are doubtful; see the notes after them.", "values": {"net_doping_per_cm3": [1e+18, 1e+19, 1e+20, 1e+21], "seebeck_coefficient_microvolt_per_K": {"300 K": [384, 197, 68, 49], "600 K": [492, 299, 139, 96], "900 K": [584, 390, 218, 134]}, "seebeck_coefficient_with_scattering_by_density_of_states_microvolt_per_K": {"300 K": [320, 137, 16, -27], "600 K": [414, 221, 55, -31], "900 K": [477, 287, 106, -16]}, "seebeck_coefficient_by_axis_microvolt_per_K": {"a": {"300 K": [388, 201, 74, 59], "600 K": [502, 309, 151, 115], "900 K": [602, 410, 239, 154]}, "c": {"300 K": [382, 195, 64, 39], "600 K": [486, 292, 130, 77], "900 K": [570, 375, 201, 113]}}, "conductivity_over_relaxation_time_1e18_per_ohm_m_s": {"300 K": [0.066, 0.63, 4.6, 21], "600 K": [0.051, 0.49, 3.9, 20], "900 K": [0.036, 0.36, 3.1, 18]}, "conductivity_over_relaxation_time_by_axis_1e18_per_ohm_m_s": {"a": {"300 K": [0.038, 0.36, 2.8, 15], "600 K": [0.03, 0.29, 2.5, 15], "900 K": [0.023, 0.23, 2.0, 14]}, "c": {"300 K": [0.12, 1.2, 8.1, 32], "600 K": [0.092, 0.89, 6.8, 29], "900 K": [0.063, 0.61, 5.1, 26]}}, "undoped_seebeck_coefficient_microvolt_per_K": {"600 K": -467, "900 K": -384}, "undoped_seebeck_coefficient_with_scattering_by_density_of_states_microvolt_per_K": {"600 K": -862, "900 K": -587}, "undoped_seebeck_coefficient_by_axis_microvolt_per_K": {"a": {"600 K": -608, "900 K": -490}, "c": {"600 K": -325, "900 K": -261}}, "undoped_conductivity_over_relaxation_time_1e18_per_ohm_m_s": {"600 K": 3e-05, "900 K": 0.0026}, "undoped_conductivity_over_relaxation_time_by_axis_1e18_per_ohm_m_s": {"a": {"600 K": 2.3e-05, "900 K": 0.0021}, "c": {"600 K": 4.5e-05, "900 K": 0.0036}}, "undoped_carriers_of_each_sign_per_cm3": {"600 K": 160000000000000.0, "900 K": 1.8e+16}, "fermi_level_below_the_valence_band_top_eV": {"300 K": [-0.05, 0.02, 0.14, 0.39], "600 K": [-0.17, -0.04, 0.11, 0.35], "900 K": [-0.33, -0.15, 0.05, 0.3]}, "conductivity_mass_in_electron_masses": {"300 K": [0.42, 0.45, 0.62, 1.4], "600 K": [0.56, 0.57, 0.72, 1.4], "900 K": [0.78, 0.79, 0.92, 1.6]}, "seebeck_mass_in_electron_masses": {"300 K": [0.43, 0.44, 0.5, 1.6], "600 K": [0.5, 0.5, 0.59, 1.7], "900 K": [0.68, 0.69, 0.8, 1.7]}, "highest_power_factor_over_relaxation_time_1e10_W_per_m_K2_s": {"300 K": 4.9, "600 K": 18, "900 K": 32}, "doping_at_that_power_factor_per_cm3": {"300 K": 1e+21, "600 K": 1e+21, "900 K": 1e+21}, "seebeck_coefficient_at_that_power_factor_microvolt_per_K": {"300 K": 49, "600 K": 96, "900 K": 134}, "with_a_coefficient_of_at_least_100_microvolt_per_K": {"highest_power_factor_over_relaxation_time_1e10_W_per_m_K2_s": {"300 K": 2.7, "600 K": 8.5}, "doping_at_that_power_factor_per_cm3": {"300 K": 2e+19, "600 K": 3e+20}, "seebeck_coefficient_at_that_power_factor_microvolt_per_K": {"300 K": 139, "600 K": 100}}, "gap_of_these_bands_eV": 1.16}, "structure": {"cell": {"a": 7.945, "c": 4.602}, "sites": [["Mg", "4a", 0, 0, 0], ["As", "8f", 0.4432, 0.25, 0.125]], "relaxed_in": "r²SCAN", "starting_structure": "a calculated one from the Alexandria database"}, "ground_state": {"method": "r²SCAN", "program": "dft", "energy_above_hull_meV_per_atom": 46, "magnetic_order": "none"}, "notes_on_the_results": {"notes": ["The bands have a gap of 1.16 eV, against a gap of 1.18 eV without spin–orbit coupling.", "Within 0.3 eV of their top, the valence bands have maxima at the zone-boundary point k = (1, 0, 0) (one valley). Here k is in the reciprocal axes of the conventional cell. Valleys with a barrier of under 15 meV between them count as one.", "The undoped values hang on the gap, and the coefficient above all on the assumption that electrons and holes have the same relaxation time. At 600 and 900 K they hold only for a perfect crystal, since a real one's defects can outnumber so few carriers. At 600 K the coefficient can be tens of μV/K off, since the sums count no state over 18 kT from the Fermi level. At 300 K the gap is too wide for the sums to give them.", "The highest power factor is sought among the dopings of 10¹⁷ to 10²¹ per cm³ that give the coefficient the carriers' own sign, and leave the Fermi level within 0.5 eV of the gap. At 300, 600 and 900 K it is still rising at one of those limits. At 300 and 600 K its coefficient is under 100 μV/K in size, so the carriers' own conduction of heat would leave a poor thermoelectric.", "The remaining notes are on the crystal's structure and ground state.", "Only estimates put some other structures of this formula higher, so one may still be lower. They rest on stored DFT results in the DFT code's r²SCAN+rVV10, shifted by a fit to the scale of the DFT code's r²SCAN. Only the shift depends on structures that a learned potential relaxed."]}, "run_times": {"this_property": ["r²SCAN+SOC single point with band energies, 2 runs (6 atoms, 81 k-points): 6 s (bands at 36 k-points) and 8 s (bands at 54 k-points) on 16 vCPUs (AMD EPYC).", "r²SCAN+SOC single point with band energies, 2 runs (6 atoms, 81 k-points): 17 s (bands at 8 k-points) and 24 s (bands at 31 k-points) on 4 vCPUs (AMD EPYC).", "BoltzTraP2, band interpolation and Boltzmann transport (6 atoms, 14 bands, 101 irreducible k-points): 11 s on 4 vCPUs (Intel Xeon).", "BoltzTraP2, band interpolation and search for valleys (6 atoms, 14 bands, 101 irreducible k-points): 6 s on 4 vCPUs (Intel Xeon).", "Together these used 7.6 vCPU-minutes."]}}